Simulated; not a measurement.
{"series": "Guests making the same hops into vacancies of amorphous W₄N, in which only the guest changes", "guest": "Zn", "host": "amorphous W₄N", "what": "One Zn atom on a site of W, hopping into a vacancy of that site's element beside it. A real glass needn't diffuse by vacancies, which can close up, above all when it's warm.", "method": "Plane-wave PAW DFT in our DFT code, in neutral cells at the host's own lattice, with a Gaussian smearing of 0.1 eV and no vibrational terms. r²SCAN relaxed the atoms to about 0.025 eV/Å, and ran climbing-image elastic bands to 0.06, at the one k-point (¼, ¼, ¼) and without the program's default test that a top has only one unstable direction. Its energies are single points with a search for lower electronic states, on a shifted 2×2×2 mesh, with a smooth cutoff centred on 510 eV, and are extrapolated to no smearing. PBEsol and RPBE have the same structures, scaled to the host's volume in that functional, with no relaxation or search of their own, so a very low barrier can come out negative. They start from r²SCAN's state, or for a foreign guest from V to Ni afresh, with a moment on it.", "search": "The learned potential PET-MAD-S 1.6 tried 24 random vacancies, each with up to three of its nearest like atoms. 24 stayed open at both ends of a hop with a barrier, and each took its easiest such hop. r²SCAN ran 12 of them for the host's own atom, and these are among those that it confirmed. So they aren't a fair sample of all its sites, and probably favour that atom over a guest. A guest starts from that atom's band. The potential also relaxed three bowed paths for it, and r²SCAN ran the lowest that went another way, if that was about as low. Other neighbours' hops, and the vacancy's way back round the guest, weren't tried.", "definitions": "The substitution energy is that of exchanging a host atom for the guest, with both elements as reservoirs. It and the binding count from any lower state to which the host relaxed once its atom was put back (host_settled_by_eV). A vacancy's formation energy is against its own element too. The binding is positive where the guest makes the vacancy cheaper to form. The barrier is the path's top over its start. The activation over the host's own atom is the guest's barrier, less that atom's on the same hop and less the binding. An element's reference is its crystal, relaxed in each functional: hexagonal close-packed Zn; body-centred cubic W. A rate is (kT/h) exp(−barrier/kT), with that prefactor assumed, for a guest that is already at the start. It ignores the hop back, and so is no rate of diffusion. Neighbours lie within 0.45 Å of the sum of the two covalent radii. Charges and volumes are Bader's, and are null where the program warned of unstable basins at or beside the guest, and for Be, whose charges proved erratic. Moments are Hirshfeld's, and in a host that is otherwise no magnet a small one on the cell alone may be an artefact. atoms_near lists those within 3.6 Å of the guest, by their x, y and z from it in Å. band is at the one k-point, and gives each image's distance of the guest from its start in Å, and its energy in eV. Of the other bands, an unfinished one was usually stopped as too high, so its top is no saddle, and one to no well ends under 0.05 eV below its top. band's_warnings are the program's own codes. estimated_change_at_a_relaxed_volume_eV comes from the pressures and the bulk modulus, and isn't included in any value.", "lab_check": "This sort of host hasn't been checked. In metallic glasses, changes between guests in the main method's mean activation over the host's own atom missed those in measured activation energies of diffusion by 105% of their size.", "known_errors": "Sites differ, and one guest's barriers in one host scatter by a median 60% of their mean. A missed path leaves a barrier too high. Twice as many bowed paths from another seed moved 48 barriers by a mean of 0.000 eV (0.0% of their mean size). Going from the one k-point to the mesh moved 1309 barriers of voids and vacancies by a mean of 0.05 eV (5% of their mean size), and a 3×3×3 mesh then moved 16 voids' barriers by a mean of 0.02 eV (1% of their mean size). VASP's r²SCAN, on the same structures, differed from 23 barriers by a mean of 0.005 eV (0.5% of their mean size). The test of a top's order left 13 voids' barriers unchanged, 12 of them in metallic glasses. Three more, in trial cells of nitrides, gave no comparison, as the repeat found a lower start. No larger cell was tried.", "the_host": {"cells": "3 periodic cells with no surface, chosen from four or five for a low energy and no strong Bragg peak, though so small a cell can be partly ordered or demixed. Learned potentials quenched them from the melt (NEP89, under 1 GPa, at about 200 and 600 K/ps; PET-MAD-S 1.6 at about 1000 K/ps), with springs to keep hot anions from pairing. The learned PET-MAD-S 1.6 annealed each briefly and kept whichever of 550 or more local disturbances, swaps of unlike atoms among them, lowered it, and r²SCAN relaxed it to about zero stress. Such a glass can still settle further, and a deposited film can be more porous, less pure or crystalline.", "atoms_in_a_cell": {"N": 20, "W": 80}, "in_r²SCAN_without_spin": {"density_g_cm3": 17.42, "one_cell's_rough_bulk_modulus_GPa": 300, "states_at_the_Fermi_level_per_eV_and_atom": 0.53, "mean_Bader_charges_e": {"N": -1.56, "W": 0.39}}}, "over_the_hops": {"on_W_sites": {"substitution_energy_eV": {"count": 4, "mean": {"r²SCAN": 0.43, "PBEsol": 0.45, "RPBE": 0.55}, "r²SCAN's_range": [0.01, 1.08], "r²SCAN's_standard_error": 0.23, "methods'_agreement_beyond_0.05_eV": {"on_each_member's_sign": {"agree": 3, "disagree": 1}, "on_each_pair's_order": {"agree": 5, "disagree": 0, "too_close_to_tell": 1}}}, "binding_to_the_vacancy_eV": {"count": 2, "mean": {"r²SCAN": 0.06, "PBEsol": 0.08, "RPBE": 0.11}, "r²SCAN's_range": [-0.11, 0.23], "r²SCAN's_standard_error": 0.17, "methods'_agreement_beyond_0.05_eV": {"on_each_member's_sign": {"agree": 2, "disagree": 0}, "on_each_pair's_order": {"agree": 1, "disagree": 0}}}, "barrier_eV": {"count": 2, "mean": {"PBEsol": 0.31, "RPBE": 0.29}, "r²SCAN's_range": [0.23, 0.5], "r²SCAN's_standard_error": 0.14, "methods'_agreement_beyond_0.05_eV": {"on_each_member's_sign": {"agree": 2, "disagree": 0}, "on_each_pair's_order": {"agree": 1, "disagree": 0}}}, "activation_over_the_host's_own_atom_eV": {"count": 2, "mean": {"r²SCAN": -0.64, "PBEsol": -0.6, "RPBE": -0.69}, "r²SCAN's_range": [-0.89, -0.4], "r²SCAN's_standard_error": 0.24, "methods'_agreement_beyond_0.05_eV": {"on_each_member's_sign": {"agree": 2, "disagree": 0}, "on_each_pair's_order": {"agree": 1, "disagree": 0}}}}}, "hops": [{"hop": 1, "cell": 1, "between_sites_of": "W", "barrier_eV": {"r²SCAN": 0.5, "PBEsol": 0.5, "RPBE": 0.42}, "end_over_start_eV": {"r²SCAN": -0.5, "PBEsol": -0.49, "RPBE": -0.49}, "substitution_energy_eV": {"PBEsol": 0.39, "RPBE": 0.51}, "binding_to_the_vacancy_eV": {"r²SCAN": -0.11, "PBEsol": -0.08, "RPBE": -0.06}, "activation_over_the_host's_own_atom_eV": {"r²SCAN": -0.89, "PBEsol": -0.79, "RPBE": -0.92}, "barrier_of_the_host's_own_atom_eV": {"r²SCAN": 1.49, "PBEsol": 1.36, "RPBE": 1.4}, "vacancy's_formation_energy_with_no_guest_eV": {"r²SCAN": 2.78, "PBEsol": 2.84, "RPBE": 2.61}, "log10_of_the_hop's_rate_per_s": {"100 °C": {"r²SCAN": 6.2, "PBEsol": 6.2, "RPBE": 7.3, "spread": 1.1}, "400 °C": {"r²SCAN": 9.4, "PBEsol": 9.4, "RPBE": 10.0, "spread": 0.6}}, "in_r²SCAN": {"with_no_vacancy": {"distance_from_the_site_Å": 0.1, "neighbours": {"W": {"count": 12, "shortest_Å": 2.57, "mean_Å": 2.78}}, "charge_e": -0.11, "volume_Å³": 11.6, "moment_μB": 0.0}, "at_the_start": {"neighbours": {"W": {"count": 10, "shortest_Å": 2.55, "mean_Å": 2.77}}, "charge_e": -0.08, "volume_Å³": 13.0, "moment_μB": 0.0, "atoms_near": "W -1.40 -1.56 1.45; W 1.54 1.43 -1.65; W 2.63 0.12 0.56; W -0.60 -0.17 -2.62; W 0.58 0.13 2.70; W -0.86 2.42 -1.06; W -2.68 -0.36 -0.70; W 1.10 2.45 1.09; W 1.93 -1.55 -1.56; W -0.63 -2.59 -1.28; W 1.78 -2.10 1.81"}, "at_the_top": {"neighbours": {"W": {"count": 8, "shortest_Å": 2.57, "mean_Å": 2.8}}, "charge_e": 0.02, "volume_Å³": 13.7, "moment_μB": 0.0, "atoms_near": "W -0.70 -2.28 0.95; W -0.26 1.95 -1.67; W 1.69 1.88 0.73; W 1.27 -0.58 2.33; W -2.15 -1.24 -1.13; W 2.04 0.75 -2.05; W 3.04 -0.54 0.10; W -0.04 -0.87 -2.97; W -0.73 3.20 0.82; W -3.04 1.51 -0.40; W -3.18 -0.54 1.22; N 2.02 1.34 2.64"}, "moving_most_across_the_top": "the guest", "at_the_end": {"neighbours": {"W": {"count": 11, "shortest_Å": 2.69, "mean_Å": 2.78}}, "charge_e": -0.19, "volume_Å³": 13.0, "moment_μB": 0.0}, "jump_Å": 2.28, "neighbours_left_behind": 5, "other_atoms_that_moved_over_1_Å": [], "band": [[0.0, 0.0], [0.0, 0.04], [0.2, 0.06], [1.0], [1.8, -0.26], [2.3, -0.6], [2.3, -0.66]], "moved_with_spin": false, "rise_in_the_cell's_pressure_from_start_to_top_GPa": 0.07, "estimated_change_at_a_relaxed_volume_eV": {"barrier": 0.0}}}, {"hop": 2, "cell": 1, "between_sites_of": "W", "no_barrier": "The guest hardly rests at its start, as its path rises by under 0.05 eV, on the band or in the single points.", "no_binding": "The pair falls from its start with hardly any barrier, so that is no resting place.", "substitution_energy_eV": {"r²SCAN": 1.08, "PBEsol": 1.16, "RPBE": 1.09}, "barrier_of_the_host's_own_atom_eV": {"r²SCAN": 0.72, "PBEsol": 0.54, "RPBE": 0.64}, "vacancy's_formation_energy_with_no_guest_eV": {"r²SCAN": 2.78, "PBEsol": 2.98, "RPBE": 2.64}, "in_r²SCAN": {"with_no_vacancy": {"distance_from_the_site_Å": 0.3, "neighbours": {"N": {"count": 2, "shortest_Å": 2.26, "mean_Å": 2.31}, "W": {"count": 9, "shortest_Å": 2.6, "mean_Å": 2.82}}, "charge_e": 0.19, "volume_Å³": 11.9, "moment_μB": 0.0}, "at_the_start": {"neighbours": {"N": {"count": 2, "shortest_Å": 2.22, "mean_Å": 2.23}, "W": {"count": 8, "shortest_Å": 2.59, "mean_Å": 2.82}}, "charge_e": 0.32, "volume_Å³": 12.5, "moment_μB": 0.0, "atoms_near": "N 1.20 0.97 -1.60; N 0.48 -2.12 -0.53; W -0.42 0.33 2.53; W -0.44 2.22 -1.33; W -1.65 -2.20 -0.13; W 0.75 2.37 1.19; W 0.45 -2.20 1.65; W -2.35 0.07 -1.61; W -2.29 1.79 0.84; W 0.22 0.04 -3.19; W 2.53 -2.12 -0.41; W -0.63 -2.24 -2.50; N -2.53 0.41 2.40; W 3.03 0.28 -1.77"}}}, {"hop": 3, "cell": 2, "between_sites_of": "W", "barrier_eV": {"r²SCAN": 0.23, "PBEsol": 0.13, "RPBE": 0.17}, "end_over_start_eV": {"r²SCAN": 0.07, "PBEsol": -0.07, "RPBE": 0.04}, "substitution_energy_eV": {"r²SCAN": 0.29, "PBEsol": 0.39, "RPBE": 0.44}, "binding_to_the_vacancy_eV": {"r²SCAN": 0.23, "PBEsol": 0.24, "RPBE": 0.27}, "activation_over_the_host's_own_atom_eV": {"r²SCAN": -0.4, "PBEsol": -0.42, "RPBE": -0.47}, "barrier_of_the_host's_own_atom_eV": {"r²SCAN": 0.39, "PBEsol": 0.3, "RPBE": 0.37}, "vacancy's_formation_energy_with_no_guest_eV": {"r²SCAN": 1.91, "PBEsol": 2.06, "RPBE": 1.84}, "log10_of_the_hop's_rate_per_s": {"100 °C": {"r²SCAN": 9.8, "PBEsol": 11.2, "RPBE": 10.6, "spread": 1.4}, "400 °C": {"r²SCAN": 11.5, "PBEsol": 12.2, "RPBE": 11.9, "spread": 0.7}}, "in_r²SCAN": {"with_no_vacancy": {"distance_from_the_site_Å": 0.0, "neighbours": {"W": {"count": 11, "shortest_Å": 2.58, "mean_Å": 2.82}}, "charge_e": -0.14, "volume_Å³": 13.0, "moment_μB": 0.0}, "at_the_start": {"neighbours": {"W": {"count": 10, "shortest_Å": 2.69, "mean_Å": 2.88}}, "charge_e": -0.07, "volume_Å³": 14.9, "moment_μB": 0.0, "atoms_near": "W 1.54 2.02 0.89; W 0.98 -0.64 2.50; W -0.15 -2.31 -1.52; W -0.90 0.67 -2.56; W -1.33 -2.24 1.12; W 1.93 1.28 -1.70; W -0.71 2.63 -0.92; W -2.64 -0.94 -0.81; W 1.49 -2.57 0.71; W 3.13 -0.26 0.46; N 2.81 -1.94 -0.70"}, "at_the_top": {"neighbours": {"W": {"count": 8, "shortest_Å": 2.65, "mean_Å": 2.85}}, "charge_e": 0.02, "volume_Å³": 14.5, "moment_μB": 0.0, "atoms_near": "W 1.94 1.73 0.54; W -0.32 2.38 -1.30; W -0.90 -2.53 0.73; W 1.37 -1.07 2.18; W 0.45 -2.15 -1.76; W -2.25 -1.26 -1.19; W -0.50 0.38 -2.92; W 2.27 0.95 -2.03; N -3.32 0.37 -0.20; W -0.41 3.15 1.14; W 3.48 -0.60 0.08; W 1.92 -2.97 0.45; W -2.76 2.16 0.76"}, "moving_most_across_the_top": "the guest", "at_the_end": {"neighbours": {"W": {"count": 10, "shortest_Å": 2.75, "mean_Å": 2.9}}, "charge_e": 0.01, "volume_Å³": 14.0, "moment_μB": 0.0}, "jump_Å": 1.58, "neighbours_left_behind": 5, "other_atoms_that_moved_over_1_Å": ["W 1.1"], "band": [[0.0, 0.0], [0.0, -0.05], [0.4, 0.02], [0.6, 0.09], [0.9, 0.07], [1.3, -0.06], [1.6, -0.13]], "band's_warnings": ["neb_end_point"], "moved_with_spin": false, "rise_in_the_cell's_pressure_from_start_to_top_GPa": -0.45, "estimated_change_at_a_relaxed_volume_eV": {"barrier": -0.03}}}, {"hop": 4, "cell": 3, "between_sites_of": "W", "no_barrier": "From both sites the guest relaxed to within 1 Å of one place, so it makes no hop between them.", "no_binding": "Beside the vacancy the guest led to an arrangement that is lower for the host's own atom too, and that gain would count as binding.", "substitution_energy_eV": {"r²SCAN": 0.01, "PBEsol": -0.14, "RPBE": 0.14}, "barrier_of_the_host's_own_atom_eV": {"r²SCAN": 0.61, "PBEsol": 0.49, "RPBE": 0.56}, "vacancy's_formation_energy_with_no_guest_eV": {"r²SCAN": 2.11, "PBEsol": 2.2, "RPBE": 1.99}, "in_r²SCAN": {"with_no_vacancy": {"distance_from_the_site_Å": 0.6, "neighbours": {"N": {"count": 1, "shortest_Å": 2.19, "mean_Å": 2.19}, "W": {"count": 8, "shortest_Å": 2.56, "mean_Å": 2.77}}, "charge_e": -0.12, "volume_Å³": 14.1, "moment_μB": 0.0}, "at_the_start": {"neighbours": {"W": {"count": 8, "shortest_Å": 2.66, "mean_Å": 2.99}}, "charge_e": -0.03, "volume_Å³": 16.9, "moment_μB": 0.0, "atoms_near": "W -1.38 -0.08 2.28; W 0.73 -0.70 -2.51; W 2.11 1.84 -0.79; N 2.38 -1.42 1.19; W 1.25 1.92 2.03; W 0.71 -2.64 1.39; W -1.55 -1.84 -2.03; W 2.85 -1.03 -0.92; W -2.45 -1.96 0.52; N -1.73 2.22 -1.92; W -1.35 2.72 1.60; N 0.67 3.26 -0.99; W 3.27 0.41 1.24; W 0.19 2.27 -2.78"}}}], "run_times": ["r²SCAN relaxations and elastic bands in our DFT code, for a hop into a vacancy, 3 runs (99 atoms): 30 to 52 s each on one H200.", "searches for lower electronic states, and single points in r²SCAN, PBEsol and RPBE, in our DFT code, 7 runs (99 to 100 atoms): 28 to 94 s each on one H200.", "a search for paths on the learned potential PET-MAD-S 1.6, 4 runs (99 atoms): 83 to 609 s each on 4 vCPUs (AMD EPYC, Intel Xeon).", "r²SCAN relaxations and elastic bands in our DFT code, for a hop into a vacancy, 5 runs (99 atoms): 22 to 34 s each on one H100.", "searches for lower electronic states, and single points in r²SCAN, PBEsol and RPBE, in our DFT code, 8 runs (99 to 100 atoms): 30 to 90 s each on one H100.", "r²SCAN relaxations in our DFT code, of a guest on the host's site, 4 runs (100 atoms): 115 to 409 s each on 8 vCPUs (AMD EPYC, Intel Xeon).", "r²SCAN relaxation of an element's crystal in our DFT code, 2 runs (1 to 2 atoms): 9 s each on 8 vCPUs (AMD EPYC).", "PBEsol relaxation of an element's crystal in our DFT code, 2 runs (1 to 2 atoms): 6 to 7 s each on 8 vCPUs (AMD EPYC).", "RPBE relaxation of an element's crystal in our DFT code, 2 runs (1 to 2 atoms): 7 to 8 s each on 8 vCPUs (AMD EPYC)."]}